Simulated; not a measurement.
{"material": "amorphous Si₀.₇Al₀.₃O₁.₅₉N₀.₁₈ on monolayer MoS₂", "family": "amorphous insulators on monolayer channels", "design": {"channel": "MoS2", "host": "Si", "guest": "Al", "share": 0.3, "nitrogen": 0.1}, "what": "one periodic stack of amorphous Si₀.₇Al₀.₃O₁.₅₉N₀.₁₈ and monolayer MoS₂, with two interfaces", "formula": "Al14Mo12H8N8O79S24Si33", "method": "A stack is periodic, with one perfect trigonal prismatic sheet of 12 formula units between the two faces of a film of the insulator. The film was melted and quenched alone by the learned potential PET-MAD, with every mass set to 25 u, and four hydrogens on each face, which extra anions balance (two H₂O in an oxide). Restraints kept it within 21 Å, the anions apart, and each hydrogen on an anion near its face. That potential, with D3's dispersion, laid the sheet on the film and set the stack's height. Then r²SCAN+rVV10 relaxed its atoms for up to about eight steps at Γ, and r²SCAN at one other k-point lined up the sheet and the film's middle by the potentials at their atoms. The insulator's edges are medians over 6 cells of the glass alone, which PET-MAD quenched and r²SCAN relaxed. They are from PBE0 with 1/ε∞ of exact exchange, in one snapshot of PET-MAD's zero-point and 300 K vibrations. The sheet is cut from the 2H crystal, as r²SCAN+rVV10 relaxes that. Its edges are the free sheet's in HSE06, each moved as spin–orbit coupling moves r²SCAN's. The code is our DFT code, but for the crystal, the spin–orbit shifts and the glass's ε∞, which are VASP's.", "check_against_measurements": {"summary": "This method failed its check, against 20 barriers for holes by photoemission on MoS₂ and WS₂ of one or more layers. A change of insulator was 1.31 eV off (root mean square), where 0.5 was allowed and predicting no change gives 1.28. The values were 1.0 eV off, and the worst, one each of TiO₂ and ZnO, 2.5 eV. Three changes of channel on silica were 0.95 eV off, against 0.57. Six conduction edges by internal photoemission were from 0.4 eV too low to 1.4 eV too high. These figures are from before hydrogen was tethered to the anions in the melt. The channel's gap, which the barrier for electrons subtracts, is unchecked, as are the density, the permittivity and the bonds.", "properties": {}}, "caveats": ["The barriers rest on the dipoles of the film's faces, which the potential and the assumed amount of hydrogen set, and the standard errors leave that out. The potential feels no long-range field, and nothing keeps a film unpolarised. So a stack's barriers are for the film's middle, between faces whose own can differ by 2 eV. An insulator that is grown on a sheet may meet it quite differently, and its screening of the sheet's gap isn't included.", "A stack has a gap if r²SCAN gives it over 0.3 eV at its one k-point. The others are averaged in, and the mean is unsound if they are the majority.", "By our own rule, a cell is partly crystallised if its cations' strongest Bragg peak is over half a perfect crystal's. Glassy ones have 0.15 to 0.4 of it, and some lie between.", "The hybrid's gaps of these glasses can miss those of real films by about 2 eV either way. Silica's is 9.9 eV against a measured 8.9 (Afanas'ev and Stesmans, 2000).", "The quick quench leaves defects in some films, such as molecules of water, or silicon with under four anions."], "against_photoemission": "This very pair wasn't compared. In the check's SiO₂ on monolayer MoS₂, the insulator's conduction edge over the channel's valence edge is 1.41 eV above one group's measured value. In the check's SiO₂ on multilayer MoS₂, the insulator's conduction edge over the channel's valence edge is 0.97 eV above one group's measured value. Nitrogen moves the valence edge, and this design may miss by another amount.", "this_stack": {"electron_barrier_ev": 2.738, "hole_barrier_ev": 3.261, "r2scan_gap_at_one_k_point_ev": 2.114}, "mean_of_all_stacks": {"electron_barrier_ev": 2.873, "hole_barrier_ev": 3.122, "percent_with_a_gap": 93.75}, "partly_crystallised": false, "strongest_bragg_peak_of_the_cations": 0.208, "closest_pair_across_without_hydrogen": {"atoms": "S–O", "angstrom": 2.93}, "hydrogens_on_no_anion": 0, "oxygens_with_two_or_more_hydrogens": 0, "silicons_with_under_four_anions": 0, "quench_ps": 13.8, "structure_from_learned_potential": {"lattice_angstrom": [[11.0, 0.0, 0.0], [-5.5, 9.526, 0.0], [0.0, 0.0, 28.232]], "sites_fractional": [["Mo", 0.1587, 0.6711, 0.0562], ["S", 0.8244, 0.3359, 0.0021], ["S", 0.8266, 0.3373, 0.1122], ["Mo", 0.3247, 0.0027, 0.0574], ["S", 0.9915, 0.6696, 0.0015], ["S", 0.9928, 0.6704, 0.1118], ["Mo", 0.1587, 0.1698, 0.057], ["S", 0.8251, 0.8367, 0.0015], ["S", 0.8249, 0.8349, 0.1116], ["Mo", 0.3258, 0.5032, 0.0565], ["S", 0.9922, 0.1692, 0.0018], ["S", 0.9925, 0.1708, 0.1117], ["Mo", 0.4905, 0.8355, 0.0573], ["S", 0.1587, 0.5033, 0.0011], ["S", 0.159, 0.5053, 0.1106], ["Mo", 0.4917, 0.3361, 0.0574], ["S", 0.1596, 0.0039, 0.0019], ["S", 0.1577, 0.0031, 0.1121], ["Mo", 0.659, 0.6702, 0.0567], ["S", 0.3256, 0.3355, 0.0019], ["S", 0.3247, 0.3371, 0.1121], ["Mo", 0.8254, 0.0023, 0.0571], ["S", 0.4925, 0.6706, 0.0018], ["S", 0.4921, 0.6694, 0.1118], ["Mo", 0.6583, 0.1701, 0.0576], ["S", 0.326, 0.8381, 0.0018], ["S", 0.3238, 0.8357, 0.112], ["Mo", 0.8265, 0.5034, 0.0571], ["S", 0.4911, 0.1688, 0.0028], ["S", 0.4915, 0.1699, 0.1127], ["Mo", 0.9918, 0.836, 0.0566], ["S", 0.6596, 0.5033, 0.0026], ["S", 0.6597, 0.5043, 0.112], ["Mo", 0.9918, 0.3364, 0.0566], ["S", 0.6569, 0.0026, 0.003], ["S", 0.6582, 0.0026, 0.1122], ["O", 0.2853, 0.2336, 0.6362], ["Al", 0.2297, 0.5264, 0.7907], ["Si", 0.1822, 0.4874, 0.3539], ["O", 0.5208, 0.0232, 0.6731], ["Si", 0.2226, 0.9739, 0.3677], ["Si", 0.3622, 0.7584, 0.6104], ["Al", 0.7896, 0.2082, 0.4215], ["Si", 0.7538, 0.1509, 0.8785], ["Al", 0.2036, 0.0966, 0.2872], ["Si", 0.8067, 0.6326, 0.773], ["O", 0.9923, 0.8415, 0.5778], ["O", 0.4633, 0.0616, 0.7764], ["O", 0.8816, 0.274, 0.3702], ["O", 0.4364, 0.8016, 0.4276], ["O", 0.6357, 0.5462, 0.7764], ["O", 0.159, 0.1714, 0.2375], ["O", 0.7914, 0.0292, 0.7047], ["O", 0.5646, 0.3332, 0.456], ["Si", 0.7444, 0.4651, 0.4622], ["O", 0.8193, 0.4057, 0.4248], ["O", 0.7107, 0.9572, 0.6142], ["O", 0.9121, 0.7877, 0.7409], ["O", 0.7354, 0.7068, 0.6725], ["O", 0.5137, 0.8837, 0.339], ["Al", 0.3518, 0.9834, 0.664], ["O", 0.84, 0.206, 0.4783], ["O", 0.0132, 0.44, 0.7947], ["O", 0.8647, 0.4975, 0.3343], ["O", 0.9768, 0.4038, 0.5409], ["O", 0.2595, 0.6198, 0.5766], ["O", 0.146, 0.4026, 0.2125], ["O", 0.9406, 0.454, 0.2408], ["O", 0.0832, 0.1378, 0.7268], ["O", 0.1762, 0.5191, 0.8548], ["Al", 0.4569, 0.9652, 0.4392], ["Al", 0.7561, 0.7344, 0.392], ["Si", 0.9729, 0.8201, 0.3016], ["O", 0.0602, 0.6686, 0.5641], ["O", 0.2018, 0.0566, 0.7866], ["O", 0.3668, 0.3454, 0.4158], ["O", 0.5867, 0.1522, 0.3145], ["N", 0.3746, 0.0732, 0.8663], ["Si", 0.0221, 0.9504, 0.4414], ["O", 0.4942, 0.4823, 0.6399], ["Si", 0.5265, 0.0317, 0.3537], ["Si", 0.9167, 0.4351, 0.3737], ["O", 0.851, 0.9721, 0.2031], ["O", 0.9046, 0.7163, 0.8191], ["O", 0.7439, 0.2609, 0.7539], ["O", 0.9992, 0.7398, 0.6613], ["Si", 0.4651, 0.4769, 0.76], ["O", 0.9449, 0.218, 0.264], ["O", 0.8693, 0.766, 0.3453], ["Al", 0.9755, 0.7349, 0.524], ["O", 0.3842, 0.1851, 0.2813], ["Si", 0.9513, 0.0835, 0.6877], ["N", 0.6553, 0.402, 0.2659], ["O", 0.2651, 0.0012, 0.6094], ["Si", 0.3623, 0.6171, 0.6983], ["N", 0.3783, 0.003, 0.3841], ["Si", 0.0858, 0.535, 0.5747], ["O", 0.1623, 0.3355, 0.3707], ["O", 0.6769, 0.5453, 0.4182], ["Si", 0.8203, 0.2772, 0.5248], ["Al", 0.529, 0.2246, 0.5104], ["N", 0.3749, 0.3202, 0.7265], ["O", 0.264, 0.0367, 0.7028], ["O", 0.2744, 0.6365, 0.7419], ["Al", 0.6402, 0.9668, 0.6672], ["O", 0.2035, 0.8434, 0.8048], ["O", 0.1553, 0.126, 0.5592], ["O", 0.1033, 0.125, 0.4337], ["O", 0.3406, 0.6105, 0.3585], ["O", 0.4488, 0.8995, 0.5789], ["Si", 0.5258, 0.2144, 0.8782], ["O", 0.256, 0.7944, 0.6419], ["Al", 0.1113, 0.8103, 0.6134], ["O", 0.3526, 0.4715, 0.7994], ["Si", 0.7237, 0.8875, 0.5659], ["O", 0.6232, 0.0788, 0.4043], ["Si", 0.5424, 0.2722, 0.3015], ["O", 0.7242, 0.3539, 0.5116], ["Si", 0.4741, 0.7545, 0.3779], ["O", 0.6928, 0.0985, 0.8252], ["O", 0.9622, 0.9563, 0.663], ["O", 0.6171, 0.2893, 0.8279], ["O", 0.8827, 0.9869, 0.5465], ["O", 0.0392, 0.4693, 0.6265], ["O", 0.5987, 0.7212, 0.38], ["O", 0.9128, 0.2933, 0.8751], ["O", 0.9871, 0.3956, 0.7097], ["O", 0.7014, 0.155, 0.5593], ["O", 0.9339, 0.7013, 0.2635], ["O", 0.4309, 0.2326, 0.5566], ["O", 0.8612, 0.5313, 0.7513], ["O", 0.6665, 0.7244, 0.5771], ["O", 0.5147, 0.336, 0.9076], ["Al", 0.8477, 0.5164, 0.2731], ["O", 0.4873, 0.6022, 0.7242], ["Si", 0.0734, 0.3824, 0.6651], ["O", 0.1559, 0.9048, 0.315], ["Si", 0.8923, 0.4033, 0.7501], ["O", 0.002, 0.2178, 0.6522], ["Si", 0.5286, 0.3921, 0.4058], ["Si", 0.3565, 0.3746, 0.6676], ["Si", 0.2358, 0.1433, 0.7338], ["O", 0.1051, 0.8959, 0.4069], ["O", 0.2176, 0.1282, 0.3546], ["N", 0.4906, 0.0484, 0.4963], ["Al", 0.0577, 0.8552, 0.7882], ["N", 0.4642, 0.7351, 0.6531], ["Si", 0.0228, 0.9786, 0.5445], ["Al", 0.9664, 0.0836, 0.244], ["Si", 0.0319, 0.3842, 0.2546], ["Al", 0.5965, 0.6622, 0.6338], ["O", 0.8585, 0.8731, 0.4297], ["O", 0.7883, 0.0401, 0.9038], ["Si", 0.5655, 0.9999, 0.5392], ["Si", 0.9966, 0.4465, 0.8534], ["O", 0.0832, 0.5276, 0.386], ["O", 0.6325, 0.9052, 0.5232], ["O", 0.0038, 0.9772, 0.2834], ["Si", 0.21, 0.2365, 0.3953], ["Si", 0.3257, 0.0084, 0.8135], ["N", 0.2493, 0.4512, 0.6747], ["Si", 0.6231, 0.1733, 0.7936], ["O", 0.1307, 0.4678, 0.3002], ["O", 0.8497, 0.6079, 0.4884], ["N", 0.0503, 0.9081, 0.4956], ["O", 0.9491, 0.5499, 0.8735], ["Si", 0.8991, 0.7949, 0.6796], ["O", 0.5422, 0.3366, 0.3556], ["O", 0.6455, 0.1854, 0.9061], ["Si", 0.2925, 0.1544, 0.5889], ["H", 0.7867, 0.9948, 0.1882], ["H", 0.6135, 0.3985, 0.2337], ["H", 0.2082, 0.2672, 0.2258], ["H", 0.1948, 0.4931, 0.1977], ["H", 0.2311, 0.5245, 0.8822], ["H", 0.5988, 0.4052, 0.9232], ["H", 0.9378, 0.6207, 0.8547], ["H", 0.7115, 0.959, 0.9183]]}, "structure_after_r2scan": {"lattice_angstrom": [[11.0, 0.0, 0.0], [-5.5, 9.526, 0.0], [0.0, 0.0, 28.232]], "sites_fractional": [["Mo", 0.1484, 0.6748, 0.0579], ["S", 0.8146, 0.34, 0.0034], ["S", 0.816, 0.341, 0.1142], ["Mo", 0.3151, 0.0072, 0.0589], ["S", 0.9812, 0.6738, 0.0028], ["S", 0.9823, 0.6742, 0.1137], ["Mo", 0.1484, 0.1739, 0.0587], ["S", 0.815, 0.8408, 0.0029], ["S", 0.8148, 0.8387, 0.1134], ["Mo", 0.3153, 0.5069, 0.0581], ["S", 0.9818, 0.1734, 0.0033], ["S", 0.982, 0.1745, 0.1139], ["Mo", 0.4806, 0.8395, 0.059], ["S", 0.1482, 0.5069, 0.0026], ["S", 0.1486, 0.5088, 0.1126], ["Mo", 0.4815, 0.34, 0.0587], ["S", 0.1491, 0.0076, 0.0033], ["S", 0.1473, 0.0066, 0.114], ["Mo", 0.6485, 0.6739, 0.0582], ["S", 0.3152, 0.3397, 0.0031], ["S", 0.315, 0.3408, 0.1139], ["Mo", 0.8156, 0.0067, 0.0588], ["S", 0.4816, 0.6743, 0.0031], ["S", 0.4815, 0.6727, 0.1139], ["Mo", 0.6484, 0.1744, 0.0591], ["S", 0.3159, 0.8418, 0.0031], ["S", 0.3138, 0.8396, 0.114], ["Mo", 0.8158, 0.5072, 0.0586], ["S", 0.4815, 0.1731, 0.0039], ["S", 0.4815, 0.1741, 0.1144], ["Mo", 0.9815, 0.8402, 0.0582], ["S", 0.6489, 0.5069, 0.0036], ["S", 0.6489, 0.5075, 0.1138], ["Mo", 0.9814, 0.3402, 0.0584], ["S", 0.6471, 0.0065, 0.0045], ["S", 0.6484, 0.0067, 0.1142], ["O", 0.2881, 0.232, 0.6361], ["Al", 0.2325, 0.5265, 0.7903], ["Si", 0.1865, 0.4872, 0.3538], ["O", 0.5227, 0.0202, 0.6726], ["Si", 0.2259, 0.9729, 0.3669], ["Si", 0.3655, 0.7573, 0.6097], ["Al", 0.7923, 0.2071, 0.4212], ["Si", 0.7531, 0.1491, 0.8786], ["Al", 0.207, 0.094, 0.286], ["Si", 0.8096, 0.6316, 0.7719], ["O", 0.995, 0.8395, 0.5772], ["O", 0.4653, 0.0646, 0.7755], ["O", 0.8854, 0.2721, 0.3701], ["O", 0.4391, 0.8008, 0.4273], ["O", 0.6388, 0.5464, 0.7756], ["O", 0.1607, 0.1688, 0.2371], ["O", 0.7936, 0.0261, 0.7037], ["O", 0.5677, 0.333, 0.4557], ["Si", 0.7481, 0.4648, 0.4614], ["O", 0.823, 0.404, 0.4245], ["O", 0.7131, 0.9569, 0.6132], ["O", 0.9148, 0.7874, 0.7399], ["O", 0.7386, 0.7048, 0.6713], ["O", 0.5168, 0.8822, 0.3386], ["Al", 0.3538, 0.9809, 0.6639], ["O", 0.8428, 0.2048, 0.478], ["O", 0.0145, 0.4403, 0.794], ["O", 0.87, 0.4965, 0.3342], ["O", 0.9801, 0.4026, 0.5406], ["O", 0.2628, 0.6175, 0.5763], ["O", 0.147, 0.3976, 0.2132], ["O", 0.9421, 0.4501, 0.2407], ["O", 0.0856, 0.1372, 0.7255], ["O", 0.1764, 0.5162, 0.8542], ["Al", 0.4598, 0.9647, 0.4382], ["Al", 0.7604, 0.7338, 0.3916], ["Si", 0.9765, 0.8174, 0.3012], ["O", 0.0643, 0.6677, 0.5635], ["O", 0.2027, 0.0557, 0.7859], ["O", 0.3706, 0.3444, 0.4143], ["O", 0.5915, 0.1506, 0.3134], ["N", 0.3778, 0.076, 0.8653], ["Si", 0.0271, 0.9497, 0.4409], ["O", 0.4964, 0.4809, 0.639], ["Si", 0.5302, 0.0309, 0.3529], ["Si", 0.9211, 0.4333, 0.3735], ["O", 0.8464, 0.975, 0.2052], ["O", 0.9083, 0.7144, 0.8178], ["O", 0.7464, 0.2595, 0.7537], ["O", 0.0032, 0.7393, 0.661], ["Si", 0.4678, 0.476, 0.7594], ["O", 0.9508, 0.2176, 0.2672], ["O", 0.8733, 0.7639, 0.345], ["Al", 0.9796, 0.7343, 0.5234], ["O", 0.3873, 0.1817, 0.281], ["Si", 0.9535, 0.0821, 0.6865], ["N", 0.6581, 0.4017, 0.2657], ["O", 0.2677, 0.9996, 0.6091], ["Si", 0.3647, 0.6158, 0.6976], ["N", 0.3824, 0.0034, 0.3832], ["Si", 0.0892, 0.5338, 0.5742], ["O", 0.1655, 0.3342, 0.3696], ["O", 0.6813, 0.5441, 0.4172], ["Si", 0.823, 0.2762, 0.5244], ["Al", 0.532, 0.2243, 0.5101], ["N", 0.3772, 0.3191, 0.7259], ["O", 0.2654, 0.0344, 0.7023], ["O", 0.2779, 0.6361, 0.7414], ["Al", 0.6418, 0.9638, 0.6664], ["O", 0.207, 0.8446, 0.8044], ["O", 0.1569, 0.1246, 0.5594], ["O", 0.1088, 0.1243, 0.4331], ["O", 0.3452, 0.6092, 0.3584], ["O", 0.4505, 0.897, 0.5775], ["Si", 0.5289, 0.2165, 0.878], ["O", 0.2589, 0.7928, 0.6412], ["Al", 0.1143, 0.8088, 0.6127], ["O", 0.3558, 0.4725, 0.7986], ["Si", 0.7258, 0.8865, 0.565], ["O", 0.6261, 0.078, 0.4037], ["Si", 0.546, 0.2703, 0.3009], ["O", 0.7276, 0.3534, 0.511], ["Si", 0.4779, 0.7539, 0.3778], ["O", 0.6916, 0.0962, 0.8252], ["O", 0.9649, 0.9552, 0.6617], ["O", 0.6213, 0.2908, 0.8277], ["O", 0.8849, 0.9843, 0.5456], ["O", 0.0419, 0.4693, 0.6262], ["O", 0.6036, 0.722, 0.3801], ["O", 0.913, 0.2897, 0.8737], ["O", 0.9895, 0.393, 0.7092], ["O", 0.7028, 0.1542, 0.5587], ["O", 0.9373, 0.6987, 0.263], ["O", 0.4337, 0.2314, 0.5565], ["O", 0.8629, 0.5302, 0.7494], ["O", 0.6668, 0.723, 0.5763], ["O", 0.5167, 0.3383, 0.9067], ["Al", 0.8504, 0.5138, 0.2729], ["O", 0.4896, 0.5998, 0.7229], ["Si", 0.0755, 0.3806, 0.6645], ["O", 0.1591, 0.902, 0.3146], ["Si", 0.8943, 0.4021, 0.7493], ["O", 0.0037, 0.2163, 0.6509], ["Si", 0.5325, 0.3908, 0.405], ["Si", 0.3593, 0.3737, 0.667], ["Si", 0.238, 0.1423, 0.7329], ["O", 0.1094, 0.8946, 0.4064], ["O", 0.22, 0.1262, 0.3536], ["N", 0.4934, 0.0482, 0.4955], ["Al", 0.0603, 0.8545, 0.7875], ["N", 0.4671, 0.7339, 0.6525], ["Si", 0.0255, 0.977, 0.5441], ["Al", 0.9684, 0.0826, 0.2452], ["Si", 0.0347, 0.3824, 0.2555], ["Al", 0.5989, 0.6604, 0.633], ["O", 0.8635, 0.8724, 0.4292], ["O", 0.7822, 0.035, 0.9038], ["Si", 0.5679, 0.9991, 0.5381], ["Si", 0.9968, 0.4436, 0.8528], ["O", 0.0874, 0.5255, 0.3867], ["O", 0.6356, 0.9052, 0.5222], ["O", 0.0075, 0.9742, 0.2828], ["Si", 0.2133, 0.2353, 0.3941], ["Si", 0.3278, 0.0106, 0.8126], ["N", 0.2514, 0.4496, 0.6741], ["Si", 0.6252, 0.1735, 0.7935], ["O", 0.1344, 0.4713, 0.3003], ["O", 0.8535, 0.6077, 0.4878], ["N", 0.0555, 0.9081, 0.4953], ["O", 0.9467, 0.5446, 0.873], ["Si", 0.9023, 0.7941, 0.6787], ["O", 0.5474, 0.333, 0.3555], ["O", 0.6469, 0.1865, 0.906], ["Si", 0.2948, 0.1529, 0.5887], ["H", 0.7761, 0.9966, 0.1951], ["H", 0.6169, 0.3962, 0.2331], ["H", 0.2082, 0.2646, 0.2252], ["H", 0.1931, 0.4859, 0.1968], ["H", 0.232, 0.5241, 0.8817], ["H", 0.6021, 0.4143, 0.9195], ["H", 0.9406, 0.6192, 0.855], ["H", 0.7173, 0.9769, 0.928]]}, "definitions": "The barrier for holes is the channel's valence edge less the insulator's, and that for electrons is the insulator's conduction edge less the channel's. By our own rule, the glass's valence edge passes over one filled level for every 20 anions, which in oxides usually puts it 0.2 to 0.7 eV under the highest, and with nitrogen can put it further. Its conduction edge passes over up to as many empty levels that are spread over fewer than ten atoms.", "run_times": ["r²SCAN and HSE06 on the channel in our DFT code, 2 runs (3 to 12 atoms): 8 to 30 s each on 16 vCPUs (AMD EPYC, Intel Xeon).", "melt, quench and vibrations of the glass with PET-MAD, 6 runs (119 atoms): 1,341 to 2,160 s each on 4 vCPUs (AMD EPYC, Intel Xeon).", "r²SCAN relaxation of the glass in our DFT code, 6 runs (119 atoms): 107 to 405 s each on 16 vCPUs (AMD EPYC, Intel Xeon).", "levels of the glass in our DFT code, once with HSE06 and twice with dielectric-dependent PBE0, 6 runs (119 atoms): 224 to 442 s each on 16 vCPUs (AMD EPYC, Intel Xeon).", "melt and quench of the film with PET-MAD, 16 runs (142 atoms): 2,195 to 3,516 s each on 4 vCPUs (AMD EPYC).", "relaxation of the sheet on the film with PET-MAD and D3, 16 runs (178 atoms): 545 to 875 s each on 4 vCPUs (AMD EPYC).", "r²SCAN+rVV10 relaxation of the stack in our DFT code, 16 runs (178 atoms): 58 to 179 s each on 16 vCPUs (AMD EPYC, Intel Xeon)."]}